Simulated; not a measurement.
{"molecule": "Zr(NEt2)2", "what": "The cross section and rate for the ionisation of bis(diethylamido)zirconium by electrons, with its polarisability, in the gas", "formula": "C8H20N2Zr", "ligands": {"NEt2": "diethylamido"}, "about": "Each species is calculated as one molecule in vacuum, in its lowest form found. Molecules are chosen to fill series, and some have never been made.", "series": ["The ions of M(NEt2)2, in the gas", "The ions of ZrX2, in the gas", "The ions of Zr(NEt2)ₙ, in the gas"], "method": {"structure": "The lowest form found of the neutral, a singlet, from starts that the learned potential OrbMol-v2 proposed. It was relaxed in ωB97X-D3(BJ), in PySCF.", "cross_section": "The binary-encounter-Bethe (BEB) model of Kim and Rudd (Phys. Rev. A 50, 3954), a formula with no fitted constant, on the binding and kinetic energies of Hartree–Fock orbitals from PySCF 2.15.1. Those are in def2-TZVP. The level with the largest share (93%) of the orbital that ωB97X-D3(BJ)'s ion lacks is moved to ωB97M-V's vertical ionisation energy, as is any that lies above that, and the others keep Hartree–Fock's energies, which are often too deep. The rates depend strongly on those levels, so they're rougher than the peak. It's the total over all the ions that a collision gives, but leaves out excitation followed by autoionisation. Orbitals of like energies are listed together. Atoms beyond Ne have that basis uncontracted, and SBKJC core potentials, after Huo and Kim (Chem. Phys. Lett. 319, 576). Ionisation from those cores is left out.", "on_G₀W₀'s_levels": "The same sum, on ωB97X-D3(BJ)'s orbitals in that basis, with their binding energies from PySCF's G₀W₀ (density-fitted, by analytic continuation), and with no level moved. Each estimates a band of the photoelectron spectrum, without spin–orbit coupling, though beyond about 20 eV a real band often breaks up into satellites. Levels that DFT puts deeper than 40 eV only keep DFT's energies, and are marked so. A level's make-up is Löwdin's, in the free atoms' orbitals. Each spin has levels of its own, which only roughly stand for the ion's multiplets.", "dipole_and_polarisability": "ωB97M-V without its VV10 term, in PySCF, with all electrons in x2c-TZVPPall and diffuse functions. The polarisability is the electronic part alone, from the dipole in small static fields."}, "checks_against_measurements": ["On 1 measured peak cross section of a transition metal's compound, BEB on Hartree–Fock's levels is off by 0.30 Å² (2.0%), but that is too few to judge. BEB on G₀W₀'s levels is off by 9.7%.", "The rates, and the cross sections away from the peak, aren't checked.", "On 23 measured first photoelectron bands of transition metals' compounds (mostly closed shells), G₀W₀ is off by a mean of 0.25 eV (2.6%) and at most 0.7 eV, which passes the limit of 5% that was set beforehand. Their deeper levels aren't checked.", "On 16 measured polarisabilities (of hydrides, halides, three metallocenes and OsO4), ωB97M-V is off by a mean of 0.31 Å³ (3.6%), which passes the limit of 6% that was set beforehand, as do its trends. It had no case like this one, so this counts as unchecked."], "doubts": ["Some of these results are doubtful; see the notes after them."], "vertical_ionisation_energy_eV": {"ωB97M-V": 5.45, "PBE0-D3(BJ)": 5.36, "r²SCAN-D4": 5.35, "B2GP-PLYP-D3(BJ)": 5.39}, "Hartree–Fock_orbitals_[binding_eV,kinetic_eV,electrons]": [[5.9, 19.1, 1, "moved to the ionisation energy"], [6.7, 26.3, 1], [9.0, 40.2, 1], [9.2, 41.7, 1], [9.5, 40.1, 2], [11.5, 41.6, 2], [12.0, 41.9, 2], [13.1, 33.0, 4], [13.5, 32.1, 4], [13.9, 29.5, 4], [14.3, 30.3, 4], [14.6, 29.6, 2], [15.3, 31.7, 4], [15.6, 29.0, 4], [16.9, 27.7, 4], [17.4, 27.3, 4], [17.7, 26.0, 2], [21.0, 37.0, 4], [23.2, 35.3, 4], [26.0, 39.3, 4], [27.9, 36.2, 4], [31.9, 45.6, 4], [39.3, 41.9, 1], [40.6, 40.4, 4], [41.0, 39.5, 1], [67.6, 27.6, 2], [305.7, 435.9, 16], [422.2, 601.9, 4]], "BEB_cross_section_Å²": {"8 eV": 1.24, "10 eV": 2.4, "12 eV": 3.73, "15 eV": 6.4, "20 eV": 12.7, "30 eV": 22.0, "50 eV": 29.6, "70 eV": 31.2, "100 eV": 30.2, "200 eV": 23.8, "500 eV": 13.9, "1000 eV": 8.41}, "its_peak": {"eV": 72, "Å²": 31.2}, "BEB_rate_coefficient_for_Maxwellian_electrons_m³_per_s": {"kT = 2 eV": {"value": 3.1e-15, "with_the_methods'_highest_and_lowest_ionisation_energies": [3.1e-15, 3.3e-15]}, "kT = 3 eV": {"value": 1.3e-14, "with_the_methods'_highest_and_lowest_ionisation_energies": [1.3e-14, 1.4e-14]}, "kT = 5 eV": {"value": 5.7e-14, "with_the_methods'_highest_and_lowest_ionisation_energies": [5.7e-14, 5.8e-14]}, "kT = 10 eV": {"value": 2.4e-13, "with_the_methods'_highest_and_lowest_ionisation_energies": [2.4e-13, 2.4e-13]}}, "on_G₀W₀'s_levels": {"G₀W₀_levels_[binding_eV,kinetic_eV,electrons,make-up]": [[5.4, 22.4, 1, "48% Zr 4d, 42% Zr 5s"], [5.5, 22.7, 1, "55% Zr 4d, 42% Zr 5s"], [8.1, 42.0, 2, "70% N 2p"], [8.5, 41.0, 2, "57% N 2p"], [10.4, 43.2, 2, "38% N 2p, 27% C 2p"], [10.7, 43.5, 2, "40% N 2p, 23% C 2p"], [12.2, 33.1, 4, "50% C 2p, 39% H 1s"], [12.6, 33.0, 4, "56% C 2p, 33% H 1s"], [13.1, 30.2, 4, "54% C 2p, 39% H 1s"], [13.3, 31.1, 4, "60% C 2p, 30% H 1s"], [13.7, 30.1, 2, "59% C 2p, 32% H 1s"], [14.2, 32.2, 6, "62% C 2p, 21% H 1s"], [14.6, 28.1, 2, "63% C 2p, 29% H 1s"], [15.5, 28.0, 4, "60% C 2p, 24% H 1s"], [15.9, 28.2, 4, "56% C 2p, 21% H 1s"], [16.2, 26.3, 2, "56% C 2p, 24% H 1s"], [18.6, 38.0, 2, "32% H 1s, 31% C 2p"], [18.8, 37.3, 2, "31% C 2p, 30% H 1s"], [20.7, 36.3, 4, "36% C 2s, 32% H 1s"], [22.7, 40.3, 4, "42% C 2s, 26% H 1s"], [24.3, 37.3, 4, "57% C 2s, 25% H 1s"], [27.0, 46.1, 4, "35% N 2s, 32% C 2s"], [35.5, 40.5, 6, "96% Zr 4p"], [59.7, 27.8, 2, "97% Zr 4s", "DFT's"], [279.8, 435.5, 16, "99% C 1s", "DFT's"], [391.3, 601.4, 4, "100% N 1s", "DFT's"]], "BEB_cross_section_Å²": {"8 eV": 1.77, "10 eV": 3.49, "12 eV": 5.26, "15 eV": 9.08, "20 eV": 16.7, "30 eV": 27.2, "50 eV": 35.1, "70 eV": 36.3, "100 eV": 34.8, "200 eV": 27.0, "500 eV": 15.6, "1000 eV": 9.41}, "its_peak": {"eV": 68, "Å²": 36.3}, "BEB_rate_coefficient_for_Maxwellian_electrons_m³_per_s": {"kT = 2 eV": 4.6e-15, "kT = 3 eV": 1.9e-14, "kT = 5 eV": 7.6e-14, "kT = 10 eV": 3e-13}, "agreement": "Its first level, at 5.38 eV, is 1% below ωB97M-V's vertical ionisation energy. Its peak is 17% above that on Hartree–Fock's levels, and its rate at kT = 3 eV is 41% above theirs."}, "in_ωB97M-V": {"dipole_moment_D": 0.47, "mean_polarisability_Å³": 30.0}, "atoms_in_ωB97X-D3(BJ)_Å": "Zr 0.000 0.000 0.000; C 0.374 3.266 1.969; C 0.556 1.750 2.043; N -0.612 0.969 1.651; C -1.762 1.033 2.535; C -1.558 0.301 3.862; H 0.071 3.569 0.954; H -0.401 3.611 2.670; H 1.312 3.785 2.226; H 0.923 1.457 3.044; H 1.401 1.478 1.360; H -2.044 2.084 2.729; H -2.616 0.586 2.003; H -0.739 0.742 4.451; H -2.471 0.347 4.477; H -1.312 -0.758 3.681; C -3.078 -1.735 0.262; C -2.217 -2.213 -0.897; N -0.981 -1.463 -0.974; C -0.044 -1.909 -1.996; C -0.486 -1.658 -3.438; H -4.010 -2.317 0.328; H -2.540 -1.839 1.219; H -3.347 -0.674 0.133; H -1.992 -3.292 -0.777; H -2.793 -2.120 -1.838; H 0.208 -2.978 -1.855; H 0.927 -1.373 -1.841; H -1.401 -2.221 -3.678; H -0.694 -0.588 -3.598; H 0.296 -1.974 -4.148", "notes_on_the_results": {"doubts": ["The methods disagree on the spin of Zr(NEt2)2: the triplet is lower in r²SCAN-D4, by up to 0.04 eV. The relaxed Zr(NEt2)2 is taken as the singlet in every method.", "In ωB97M-V, Zr(NEt2)2 is a mixture of spins (⟨S²⟩ is 0.55, against 0.00 for a pure singlet), and no energy is corrected for that."]}, "run_times": ["ωB97X-D3(BJ) relaxations of a neutral species, with its vibrations, and its single points in four functionals and with spin–orbit coupling, and its ions at that structure, its Hartree–Fock orbitals and its dipole in small fields, in PySCF (31 atoms): 6,326 s on 16 vCPUs (AMD EPYC).", "ωB97X-D3(BJ) single points of a neutral and its cation, with the neutral's Hartree–Fock orbitals and G0W0 levels, in PySCF (31 atoms): 1,419 s on 16 vCPUs (AMD EPYC)."]}